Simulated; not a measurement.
{"formula": "Nb2Mn4Ga3C3", "space_group": "C2/c", "property": "plasma frequency and Fermi velocity", "method": {"name": "r²SCAN", "program": "The DFT code and BoltzTraP2 26.3.1", "known_error": "In our tests on 28 metals, its plasma frequencies missed the measured ones by 13% in the median and were mostly too high, most of all in the magnets Fe and FeSn, at 1.7 and 2.6 times the measured."}, "notes": ["BoltzTraP2 interpolated the bands from 11744 irreducible k-points. The sums over the Fermi surface are at 300 K, without spin–orbit coupling. The plasma frequency is Drude's, unscreened. All electrons are taken to have one mean free path λ, which isn't calculated. Correlations that make electrons heavier are left out.", "These are the figures of the magnetic order that is given, and can change much with that order.", "The remaining notes are on the crystal's structure and ground state.", "r²SCAN can give a metal moments that are too large, or that the real one lacks, and can choose the wrong order."], "structure": {"cell": {"a": 9.024, "b": 5.209, "c": 13.006, "beta": 103.36}, "sites": [["Nb", "8f", 0.0495, 0.0832, 0.8998], ["Mn", "8f", 0.1114, 0.4168, 0.0843], ["Mn", "8f", 0.2215, 0.4164, 0.4159], ["Ga", "4e", 0, 0.5128, 0.25], ["Ga", "8f", 0.2021, 0.1184, 0.2504], ["C", "4c", 0.25, 0.25, 0], ["C", "8f", 0.0835, 0.2502, 0.5001]], "relaxed_in": "r²SCAN", "starting_structure": "a calculated one from the Open Quantum Materials Database"}, "values": {"plasma_frequency_eV": 2.3, "rms_fermi_velocity_1e5_m_per_s": 2.74, "resistivity_times_mean_free_path_1e-16_ohm_m2": 27.7, "lowest_plasma_frequency_eV": 1.85, "highest_plasma_frequency_eV": 2.6, "resistivity_times_mean_free_path_along_best_axis_1e-16_ohm_m2": 23.4, "resistivity_times_mean_free_path_along_worst_axis_1e-16_ohm_m2": 37.3, "spin_polarisation_of_current_percent": -15}, "ground_state": {"method": "r²SCAN", "program": "dft", "energy_above_hull_meV_per_atom": 52, "magnetic_order": "ferromagnetic"}, "notes_on_the_results": {"notes": ["The plasma frequency is 2.60 eV along a, 2.38 along b and 1.85 normal to the ab plane, with a root mean square of 2.30.", "The resistivity times λ is 23.4 × 10⁻¹⁶ Ω m² along a, 25.8 along b and 37.3 normal to the ab plane, with a harmonic mean of 27.7.", "The mean plasma frequency is 1.50 eV for the majority spin and 1.74 eV for the minority spin, which add in squares. In these sums the two spins have 0.14 and 0.19 states per eV and atom, with root-mean-square velocities of 2.77 and 2.72 × 10⁵ m/s. With one relaxation time, the current's spin polarisation is 15%, in favour of the minority spin."]}, "run_times": {"this_property": ["r²SCAN single point with band energies, 64 runs (24 atoms, 300 k-points, spin-polarised): from 60 s (bands at 82 k-points) to 4.3 min (bands at 326 k-points) on 16 vCPUs, summing to 3.0 h.", "BoltzTraP2, band interpolation and Boltzmann transport, 4 runs (24 atoms): from 4 s (18 bands, 82 irreducible k-points) to 11 s (17 bands, 1,469 irreducible k-points) on 4 vCPUs (AMD EPYC), summing to 25 s.", "BoltzTraP2, band interpolation and Boltzmann transport, 2 runs (24 atoms, 18 bands): 49 s (4,348 irreducible k-points) and 6.9 min (11,744 irreducible k-points) on 32 vCPUs (Intel Xeon).", "Together these used 52 vCPU-hours."]}}